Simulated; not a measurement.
{"formula": "Cs2CO3", "space_group": "P6_3/mmc", "property": "elastic stiffness", "method": {"name": "r²SCAN, from the stresses under strains of about 1% with the atoms relaxed, at 0 K", "program": "dft", "known_error": "In our tests of r²SCAN on semiconductors and insulators without moments, the bulk modulus was typically 6% from the measured one (167 crystals), and the shear modulus 4%, mostly too high (57)."}, "notes": ["The constants are the independent ones, in Voigt's notation, with x along a and y in the plane of a and b.", "The remaining notes are on the crystal's structure and ground state.", "The gap in r²SCAN is typically 20 to 30% too narrow, by our tests."], "caution": "The crystal's structure or ground state is in some doubt; see the notes after the results.", "values": {"bulk_modulus_GPa": null, "shear_modulus_GPa": null, "young_modulus_GPa": null, "poisson_ratio": null, "elastically_stable": false, "elastic_constants_GPa": {"C11": 60.1, "C12": 28.0, "C13": 19.9, "C33": 24.2, "C44": -12.2}, "density_g_per_cm3": 4.19}, "measured": ["Measured on Cs2CO3 (P21/c): density 4.24 g/cm³.", "Measured on Cs2CO3 (monoclinic, P21/c): density 4.24 g/cm³ (298 K)."], "structure": {"cell": {"a": 6.298, "c": 7.525}, "sites": [["Cs", "2a", 0, 0, 0], ["Cs", "2c", "1/3", "2/3", 0.25], ["C", "2d", "1/3", "2/3", 0.75], ["O", "6h", 0.7852, 0.5704, 0.25]], "relaxed_in": "r²SCAN", "starting_structure": "a calculated one from the Materials Cloud three-dimensional crystals database, as copied in the data set Massive Atomic Diversity"}, "ground_state": {"method": "r²SCAN", "program": "dft", "energy_above_hull_meV_per_atom": 14, "magnetic_order": "none"}, "notes_on_the_results": {"notes": ["The crystal is mechanically unstable, and has no moduli: the strain ε₄ lowers its energy.", "The remaining notes are on the crystal's structure and ground state.", "The crystal lies 14 meV per atom above another structure of this formula, one from the Materials Project in space group P2_1/c."]}, "run_times": {"this_property": ["r²SCAN relaxation in a fixed cell for the elastic constants, 3 runs (12 atoms, 100 k-points): from 7 s (1 step) to 16 s (2 steps) on 4 vCPUs, summing to 38 s.", "r²SCAN relaxation in a fixed cell for the elastic constants, 2 runs (12 atoms, 100 k-points, 5 steps): 15 to 16 s each on 16 vCPUs (AMD EPYC).", "Together these used 11 vCPU-minutes."]}}